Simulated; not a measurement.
{"material": "amorphous SiO₂/largely crystalline HfO₂ with an oxide layer of 50% Ce and 50% Ge", "family": "dipole layers between amorphous silica and largely crystalline hafnia", "design": {"dopant": "Ge", "codopant": "Ce", "share": 50}, "added_cations_1e14_per_cm2": {"Ce": 3.63, "Ge": 3.63}, "method": "Learned potentials made this structure. NEP89 quenched the two films, and PET-MAD relaxed them, and then, with every mass set to 25 u, melted the middle of the stack at 5000 K, held it at 3200 K for 4.5 ps, cooled it to 1400 K in 9 ps and then to 100 K, and relaxed it. r²SCAN at 500 eV (PAW, Γ point, dipole correction) then relaxed it for up to 12 steps, towards 0.12 eV/Å. Atoms tagged 0 stayed where the potentials put them, and those tagged 2 moved as one body. The undoped stacks' and crystalline oxides' values were calculated beforehand in the DFT code, with the same PAW files. A threshold shift is the vacuum step of a blank, which is the same stack with a layer of HfO₂, less this stack's.", "check_against_measurements": "This method missed its check: for six elements, differences between mean shifts were 0.32 V off, where 0.25 was allowed and predicting no change gives 0.44. That supports a large change's direction, and not its size. The other quantities are unchecked. No measured shift was compared for Ce. No measured shift was compared for Ge.", "limits": "There is no silicon channel, gate metal or fixed charge, and the layer was put at the interface by hand. The potentials have no explicit long-range electrostatics. PET-MAD's energies favour large dipoles more than r²SCAN's do, so it probably exaggerates differences between layers. The slab's free faces can set its gap. The melt's height is fixed by an assumed volume for each oxide, which the added thickness mostly repeats.", "note": "This is one small glass. Its step scatters from glass to glass by 0.6 to 1.2 V, depending on the layer, so only the mean of many is a prediction. A state's shares are as the DFT code divides it among the atoms, and another division would give other shares.", "zero_of_the_shifts": "The blank only adds HfO₂ to HfO₂, which should shift nothing, yet its vacuum step lies 0.26 ± 0.05 V from that of the stack with no layer, for an unknown cause. So the zero of these shifts is unsure by about that much, and those from the blank were mostly more negative than the measured ones.", "threshold_shift_of_all_cells_V": {"mean": -0.392, "standard_error": 0.061, "cells": 122, "mean_from_the_stack_with_no_layer": -0.126}, "r2SCAN": {"vacuum_step_hafnia_less_silica_eV": -1.055, "slab_gap_eV": 1.643, "highest_filled_state_shares": {"O": 0.94, "Si": 0.01, "Hf": 0.02, "Ge": 0.0, "Ce": 0.03}, "lowest_empty_state_shares": {"O": 0.03, "Si": 0.0, "Hf": 0.0, "Ge": 0.0, "Ce": 0.97}, "threshold_shift_V": 0.089, "largest_force_left_eV_per_angstrom": 0.102, "dopants": {"Ce": {"effective_coordination_number": 5.27, "oxygen_bond_angstrom": 2.253, "share_of_its_oxygens_on_Si": 0.37, "share_of_its_oxygens_on_Hf": 0.58}, "Ge": {"effective_coordination_number": 4.19, "oxygen_bond_angstrom": 1.772, "share_of_its_oxygens_on_Si": 0.33, "share_of_its_oxygens_on_Hf": 0.4}}, "Si_O_Si_bridges": 40, "oxygens_on_one_Si": 16, "O_O_bonds": 0}, "HSE06_on_that_structure": {"vacuum_step_hafnia_less_silica_eV": -1.15, "slab_gap_eV": 3.036}, "structure_from_the_learned_potentials": {"cell_angstrom": [10.5, 10.5, 29.0], "elements": "O Si Si Si O O O Si O O O O O O O Si O O Si Si O O Si O O Si O O Si O Si O Si O Si O O O Si O O O O O Si Si O O O Si O O O O Si O O Si O O O O O Si O Si O Si Si Si O O O O Hf O O O Hf Hf O Hf O Hf Hf O O Hf O O O O Hf O O O O Hf Hf O O O Hf O O Hf O O O O Hf O Hf Hf O O Hf Hf Hf O O O O O O O O O Hf O O Hf Hf Hf Hf O O O O Hf O O O O O O Ge O Ce O Ce O O O Ge O Ge O Ce O O O Ce O O Ge O O", "tags": "000101011001010100111011011100010111100000010000100101010111101011000101121212111112222212121112122222221121222112121211212212111121221211222111111111111111111111111111", "positions_angstrom": [[7.743, 0.365, 5.452], [9.655, 6.299, 8.071], [7.18, 1.645, 6.327], [0.164, 6.819, 10.885], [1.966, 5.513, 5.654], [2.631, 4.016, 9.515], [10.245, 7.582, 7.286], [2.138, 9.259, 10.209], [1.364, 0.109, 10.801], [6.762, 8.245, 5.258], [7.498, 1.3, 7.905], [7.286, 2.115, 11.172], [8.402, 5.485, 7.42], [6.564, 5.749, 14.47], [0.429, 5.288, 7.993], [10.233, 4.306, 16.485], [3.124, 0.401, 6.679], [3.268, 7.054, 7.417], [9.401, 6.996, 16.508], [1.712, 3.996, 10.816], [10.407, 1.248, 13.672], [9.973, 4.476, 5.701], [5.14, 5.689, 11.045], [5.712, 9.473, 12.292], [5.882, 6.712, 7.245], [6.94, 9.97, 13.336], [9.45, 0.918, 10.19], [7.22, 10.189, 10.01], [1.796, 0.036, 7.549], [5.55, 1.588, 6.128], [4.544, 6.226, 8.003], [1.332, 7.911, 10.536], [3.195, 3.532, 8.095], [9.566, 6.713, 9.658], [0.268, 7.636, 13.758], [9.683, 2.889, 15.917], [1.356, 6.413, 13.847], [1.057, 1.199, 8.443], [6.973, 10.341, 8.454], [4.412, 6.795, 5.118], [4.245, 4.676, 7.621], [9.366, 8.758, 5.266], [4.045, 2.17, 8.204], [6.69, 3.469, 16.079], [7.913, 9.271, 5.847], [8.308, 4.665, 6.023], [7.144, 5.593, 5.22], [2.264, 9.379, 8.594], [2.669, 3.634, 12.072], [2.872, 6.86, 5.839], [5.365, 10.351, 8.096], [4.63, 6.329, 9.616], [7.734, 9.245, 7.496], [3.608, 9.394, 10.859], [6.051, 6.814, 5.633], [0.759, 2.653, 10.724], [7.751, 3.126, 5.997], [8.056, 0.706, 10.979], [5.94, 2.306, 18.221], [6.137, 7.265, 20.141], [9.846, 7.688, 15.11], [1.903, 3.441, 7.083], [4.186, 5.895, 12.368], [0.908, 4.65, 6.56], [0.869, 5.352, 11.025], [4.363, 10.307, 11.971], [0.64, 10.018, 6.578], [0.274, 8.526, 6.086], [4.538, 0.976, 7.246], [0.504, 1.237, 9.977], [1.712, 7.989, 5.448], [8.341, 3.536, 13.558], [4.269, 7.845, 14.262], [2.199, 5.742, 22.06], [10.17, 2.179, 19.627], [10.172, 2.247, 21.854], [9.142, 5.426, 16.06], [2.2, 9.243, 22.063], [6.96, 4.101, 18.241], [4.534, 5.704, 19.748], [6.464, 0.37, 16.715], [10.069, 5.865, 19.599], [0.917, 7.419, 20.116], [3.666, 9.241, 23.461], [6.33, 0.498, 22.359], [7.445, 2.25, 22.061], [4.918, 5.748, 21.876], [6.33, 7.496, 22.359], [0.632, 4.017, 20.232], [4.961, 0.495, 23.833], [8.903, 7.801, 19.868], [7.776, 3.998, 23.877], [10.321, 9.294, 19.758], [8.322, 2.566, 18.962], [6.29, 0.71, 14.125], [7.443, 9.248, 22.064], [2.865, 5.766, 18.346], [3.666, 2.241, 23.461], [8.922, 2.246, 23.441], [10.215, 7.497, 23.808], [7.774, 0.499, 23.876], [10.171, 5.746, 21.854], [3.664, 5.742, 23.458], [4.917, 9.247, 21.878], [8.051, 7.622, 17.159], [4.668, 2.245, 19.781], [2.518, 7.491, 23.877], [6.067, 3.99, 20.183], [2.518, 3.992, 23.876], [4.961, 7.493, 23.834], [1.086, 0.492, 22.342], [7.227, 8.574, 14.038], [7.251, 0.682, 18.525], [1.086, 3.991, 22.339], [3.62, 0.471, 19.73], [2.517, 0.491, 23.882], [5.904, 7.212, 13.35], [8.922, 5.745, 23.441], [2.225, 7.686, 18.201], [3.627, 7.553, 19.915], [10.216, 3.993, 23.81], [1.022, 1.867, 18.167], [10.213, 0.496, 23.809], [4.961, 3.995, 23.835], [8.132, 5.652, 19.0], [4.918, 2.248, 21.878], [6.125, 0.6, 20.224], [3.71, 9.147, 18.016], [4.823, 9.18, 19.713], [6.625, 9.142, 18.694], [2.2, 2.24, 22.063], [2.534, 0.401, 17.946], [1.085, 7.493, 22.339], [8.921, 9.246, 23.441], [2.828, 8.976, 14.88], [7.444, 5.747, 22.062], [3.497, 3.874, 19.931], [0.023, 6.901, 17.741], [7.776, 7.496, 23.876], [6.33, 3.997, 22.36], [10.171, 9.246, 21.854], [1.299, 4.547, 16.124], [0.767, 0.53, 20.339], [5.58, 5.496, 18.082], [1.168, 8.975, 13.75], [4.616, 1.373, 11.511], [5.755, 2.717, 11.771], [5.407, 4.085, 10.757], [5.176, 1.575, 15.78], [8.182, 10.467, 12.402], [2.159, 3.818, 18.107], [1.099, 9.444, 18.221], [3.421, 10.467, 13.283], [0.721, 3.672, 13.634], [7.467, 7.505, 18.873], [9.108, 0.18, 19.029], [9.794, 2.795, 14.163], [6.435, 6.52, 11.538], [1.947, 1.726, 13.195], [3.582, 2.205, 17.759], [5.663, 3.279, 13.453], [2.272, 7.712, 16.252], [2.696, 4.924, 14.01], [10.24, 4.254, 18.114], [3.173, 2.836, 14.594], [6.935, 4.086, 14.451], [3.05, 0.218, 15.973], [10.023, 7.312, 12.311]]}, "structure_after_r2SCAN": {"cell_angstrom": [10.5, 10.5, 29.0], "elements": "O Si Si Si O O O Si O O O O O O O Si O O Si Si O O Si O O Si O O Si O Si O Si O Si O O O Si O O O O O Si Si O O O Si O O O O Si O O Si O O O O O Si O Si O Si Si Si O O O O Hf O O O Hf Hf O Hf O Hf Hf O O Hf O O O O Hf O O O O Hf Hf O O O Hf O O Hf O O O O Hf O Hf Hf O O Hf Hf Hf O O O O O O O O O Hf O O Hf Hf Hf Hf O O O O Hf O O O O O O Ge O Ce O Ce O O O Ge O Ge O Ce O O O Ce O O Ge O O", "tags": "000101011001010100111011011100010111100000010000100101010111101011000101121212111112222212121112122222221121222112121211212212111121221211222111111111111111111111111111", "positions_angstrom": [[7.743, 0.365, 5.452], [9.655, 6.299, 8.071], [7.18, 1.645, 6.327], [0.188, 6.763, 10.85], [1.966, 5.513, 5.654], [2.636, 4.01, 9.511], [10.245, 7.582, 7.286], [2.163, 9.205, 10.198], [1.418, 0.069, 10.797], [6.762, 8.245, 5.258], [7.498, 1.3, 7.905], [7.302, 2.042, 11.086], [8.402, 5.485, 7.42], [6.678, 5.582, 14.394], [0.429, 5.288, 7.993], [10.344, 4.061, 16.291], [3.124, 0.401, 6.679], [3.268, 7.054, 7.417], [9.488, 6.73, 16.348], [1.744, 3.949, 10.826], [10.518, 1.105, 13.445], [9.973, 4.476, 5.701], [5.186, 5.595, 10.988], [5.815, 9.369, 12.197], [5.882, 6.712, 7.245], [7.031, 9.866, 13.255], [9.49, 0.879, 10.15], [7.259, 10.129, 9.99], [1.796, 0.036, 7.549], [5.55, 1.588, 6.128], [4.544, 6.226, 8.003], [1.358, 7.853, 10.502], [3.195, 3.532, 8.095], [9.566, 6.693, 9.654], [0.337, 7.518, 13.679], [9.79, 2.648, 15.717], [1.402, 6.272, 13.712], [1.057, 1.199, 8.443], [6.973, 10.341, 8.454], [4.412, 6.795, 5.118], [4.245, 4.676, 7.621], [9.366, 8.758, 5.266], [4.045, 2.17, 8.204], [6.795, 3.223, 15.917], [7.913, 9.271, 5.847], [8.308, 4.665, 6.023], [7.144, 5.593, 5.22], [2.264, 9.379, 8.594], [2.761, 3.575, 12.038], [2.872, 6.86, 5.839], [5.365, 10.351, 8.096], [4.642, 6.313, 9.613], [7.734, 9.245, 7.496], [3.64, 9.282, 10.841], [6.051, 6.814, 5.633], [0.802, 2.604, 10.733], [7.751, 3.126, 5.997], [8.105, 0.649, 10.937], [6.018, 1.971, 17.99], [6.218, 6.898, 19.948], [9.925, 7.547, 15.025], [1.903, 3.441, 7.083], [4.26, 5.787, 12.334], [0.908, 4.65, 6.56], [0.881, 5.294, 11.003], [4.446, 10.182, 11.923], [0.64, 10.018, 6.578], [0.274, 8.526, 6.086], [4.538, 0.976, 7.246], [0.542, 1.2, 9.982], [1.712, 7.989, 5.448], [8.426, 3.397, 13.387], [4.434, 7.727, 14.174], [2.295, 5.371, 21.857], [10.217, 1.782, 19.456], [10.268, 1.876, 21.65], [9.288, 5.186, 15.8], [2.296, 8.872, 21.86], [7.056, 3.762, 18.047], [4.611, 5.352, 19.564], [6.443, 0.009, 16.537], [10.138, 5.525, 19.423], [1.004, 7.064, 19.918], [3.762, 8.87, 23.257], [6.426, 0.127, 22.155], [7.541, 1.879, 21.858], [5.013, 5.377, 21.673], [6.426, 7.125, 22.156], [0.717, 3.632, 20.018], [5.056, 0.124, 23.63], [8.982, 7.441, 19.704], [7.872, 3.627, 23.674], [10.399, 8.925, 19.553], [8.402, 2.21, 18.737], [6.367, 0.611, 14.017], [7.538, 8.877, 21.86], [2.952, 5.424, 18.189], [3.761, 1.87, 23.257], [9.018, 1.876, 23.238], [10.31, 7.126, 23.605], [7.87, 0.128, 23.673], [10.267, 5.375, 21.65], [3.76, 5.371, 23.255], [5.013, 8.876, 21.674], [8.112, 7.28, 16.993], [4.766, 1.911, 19.588], [2.613, 7.12, 23.673], [6.166, 3.618, 19.982], [2.614, 3.621, 23.673], [5.057, 7.122, 23.63], [1.182, 0.121, 22.138], [7.357, 8.469, 13.941], [7.325, 0.337, 18.303], [1.181, 3.62, 22.135], [3.713, 0.121, 19.608], [2.613, 0.12, 23.678], [6.064, 7.077, 13.292], [9.018, 5.374, 23.238], [2.327, 7.344, 18.012], [3.716, 7.212, 19.723], [10.312, 3.622, 23.606], [1.054, 1.544, 17.983], [10.309, 0.125, 23.606], [5.057, 3.624, 23.631], [8.206, 5.315, 18.806], [5.014, 1.877, 21.674], [6.226, 0.268, 20.008], [3.777, 8.833, 17.844], [4.909, 8.838, 19.521], [6.719, 8.796, 18.534], [2.296, 1.869, 21.859], [2.57, 0.083, 17.882], [1.181, 7.122, 22.135], [9.017, 8.875, 23.238], [2.935, 8.755, 14.811], [7.54, 5.376, 21.858], [3.581, 3.533, 19.79], [0.099, 6.608, 17.577], [7.871, 7.125, 23.672], [6.426, 3.626, 22.156], [10.266, 8.875, 21.65], [1.421, 4.309, 15.997], [0.892, 0.148, 20.113], [5.637, 5.118, 17.89], [1.27, 8.832, 13.694], [4.63, 1.258, 11.452], [5.762, 2.627, 11.66], [5.408, 3.994, 10.646], [5.181, 1.348, 15.693], [8.271, 10.401, 12.345], [2.19, 3.491, 18.005], [1.168, 9.079, 18.007], [3.542, 10.321, 13.266], [0.825, 3.532, 13.53], [7.546, 7.156, 18.701], [9.185, -0.169, 18.856], [9.879, 2.635, 13.96], [6.516, 6.377, 11.472], [2.085, 1.592, 13.126], [3.637, 1.872, 17.68], [5.709, 3.185, 13.335], [2.425, 7.33, 16.055], [2.798, 4.832, 13.963], [10.294, 3.984, 17.911], [3.289, 2.631, 14.554], [7.026, 3.908, 14.319], [3.105, -0.034, 15.907], [10.037, 7.252, 12.265]]}, "run_times": ["melt and quench of 2 cells with the learned potential PET-MAD, 64 runs (168 atoms): 2,917 to 5,629 s each on 4 vCPUs (AMD EPYC, Intel Xeon).", "r²SCAN relaxation, 128 runs (168 atoms): 474 to 12,619 s each on 16 vCPUs (AMD EPYC, Intel Xeon).", "HSE06 single point, 4 runs (168 atoms): 518 to 1,249 s each on 16 vCPUs (AMD EPYC, Intel Xeon)."]}